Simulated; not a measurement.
{"formula": "ZnSc2S4", "space_group": "Fd-3m", "property": "band gap", "method": {"name": "HSE06, without phonons or spin–orbit coupling, but for the values that name the coupling", "program": "dft", "known_error": "In our tests on 150 semiconductors to which it gave 1 to 4 eV, HSE06 missed the measured gap by 0.3 eV on average, and was up to about 1 eV too narrow in ionic ones."}, "caution": "The crystal's structure or ground state is in some doubt; see the notes after the results.", "structure": {"origin_choice": 2, "cell": {"a": 10.491}, "sites": [["Zn", "8a", 0.125, 0.125, 0.125], ["Sc", "16d", 0.5, 0.5, 0.5], ["S", "32e", 0.2545, 0.2545, 0.2545]], "relaxed_in": "r²SCAN", "starting_structure": "a calculated one from the Materials Project"}, "values": {"band_gap_eV": 1.57, "gap_type": "direct", "valence_top_at": "Γ", "conduction_bottom_at": "Γ", "least_direct_gap_eV": 1.57, "band_gap_with_spin_orbit_eV": 1.54}, "measured": ["The measured band gap is 2.07 eV, at room temperature, by diffuse reflectance and photoluminescence, on a polycrystal, taken here to be of the form with space group Fd-3m (Hanzawa et al., 2026).", "The measured optical gap is 2.1 eV, at 300 K, by optical measurement, taken here to be of the form with space group Fd-3m (Yim et al.).", "A measured gap includes the effects of vibrations and of spin–orbit coupling, which usually narrow it, and an optical one is lower again by the exciton's binding. Where the gap is indirect, a value that isn't said to be direct or indirect may be the lowest direct gap.", "A measured optical gap includes the effect of vibrations, which usually narrow it, by as much as 1 eV in the widest gaps. The exciton's binding lowers it too, and only some calculations include that. It can lie above a calculated one where the gap is indirect or forbidden, or where it is read from a Tauc plot, which depends on the kind of transition that is assumed.", "Measured: band gap 2.1 eV (spinel).", "Measured: optical gap 2.1 eV (spinel, optical absorption)."], "ground_state": {"method": "r²SCAN", "program": "dft", "energy_above_hull_meV_per_atom": 3, "band_gap_eV": 0.93, "magnetic_order": "none"}, "notes_on_the_results": {"notes": ["The gap with spin–orbit coupling is HSE06's, less the 0.03 eV that the coupling takes from the gap in r²SCAN on this structure.", "The remaining notes are on the crystal's structure and ground state.", "Learned potentials relaxed some other structures of this formula and put them higher, and DFT didn't calculate them, so one may still be lower."]}, "run_times": {"this_property": ["HSE06 single point (14 atoms, 4×4×4 k-mesh): 20 s on 16 vCPUs (AMD EPYC).", "r²SCAN+SOC single point with band energies (14 atoms, 4×4×4 k-mesh, with a search for the band edges): 24 s on 16 vCPUs (AMD EPYC).", "Together these used 12 vCPU-minutes.", "Of these, the runs added for a study of the band edges with spin–orbit coupling used 6.4 vCPU-minutes."]}}